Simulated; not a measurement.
{"formula": "Ni3TeO6", "space_group": "R3", "property": "relaxed structure and ground state", "method": {"name": "revPBE+D3", "program": "dft", "in_general": "The crystal is relaxed with density functional theory in a plane-wave PAW code, using revPBE+D3, with spin. That is revPBE, a GGA functional, with the D3(BJ) correction for dispersion forces. DFT starts from a learned potential's guess (PET-MAD or PET-OMat) where that lies near the starting structure, and from the starting structure too where the guess goes far. A few collinear magnetic orders are tried wherever a moment survives, and the relaxation keeps the starting symmetry unless such an order lowers it. All this is at 0 K, for perfectly ordered crystals, without zero-point energy, spin–orbit coupling or a Hubbard U."}, "caution": "Some of these results are doubtful; see the notes after them.", "values": {"volume_Å3_per_atom": 10.5, "density_g_per_cm3": 6.32, "formation_energy_eV_per_atom": -0.745, "band_gap_eV": 0.48, "least_direct_gap_eV": 0.61, "magnetic_order": "ferrimagnetic", "net_spin_moment_μB_per_formula_unit": 2.0, "largest_atomic_spin_moment_μB": 1.5}, "structure": {"cell": {"a": 5.128, "c": 13.83}, "sites": [["Ni", "3a", 0, 0, 0], ["Ni", "3a", 0, 0, 0.2029], ["Ni", "3a", 0, 0, 0.4951], ["Te", "3a", 0, 0, 0.6951], ["O", "9b", 0.0278, 0.6783, 0.7634], ["O", "9b", 0.0323, 0.3669, 0.2667]], "relaxed_in": "revPBE+D3", "starting_structure": "a measured one from the Crystallography Open Database", "before_relaxation": {"space_group": "R3", "cell": {"a": 5.109, "c": 13.767}, "sites": [["Ni", "3a", 0, 0, 0], ["Ni", "3a", 0, 0, 0.2017], ["Ni", "3a", 0, 0, 0.4939], ["Te", "3a", 0, 0, 0.6958], ["O", "9b", 0.032, 0.6917, 0.7659], ["O", "9b", 0.04, 0.3702, 0.2718]]}}, "measured": ["Measured at 292 K: a = 5.109 Å and c = 13.767 Å (Becker and Berger, Acta Crystallographica E, 2006; COD 2211031). The relaxed volume is 1.2% larger. In the measured cell, the relaxed fractional coordinates put every atom within 0.07 Å of its measured place."], "notes_on_the_results": {"notes": ["Relaxed Ni₃TeO₆: space group R3, 10 atoms in the primitive cell, 10.50 Å³ per atom, 6.32 g/cm³", "Neighbours: Ni1 has 6 O (3 at 2.02 and 3 at 2.08 Å) [NiO₆ octahedron, angles 83 to 101°]. Ni2 has 6 O (3 at 2.01 and 3 at 2.17 Å) [NiO₆ octahedron, angles 79 to 102°]. Ni3 has 6 O (3 at 2.02 and 3 at 2.12 Å) [NiO₆ octahedron, angles 78 to 102°]. Te has 6 O (3 at 1.97 and 3 at 2.03 Å) [TeO₆ octahedron, angles 82 to 99°]. O1 has 1 Te at 1.97 Å and 3 Ni (1 at 2.02, 1 at 2.08 and 1 at 2.17 Å). O2 has 3 Ni (1 at 2.01, 1 at 2.02 and 1 at 2.12 Å) and 1 Te at 2.03 Å. The shortest Ni–Ni distance is 2.81 Å.", "Formation energy: −0.745 eV per atom, from ferromagnetic fcc Ni (space group Fm-3m), trigonal Te (space group P3_121) and O₂ molecules.", "D3's coefficients for Ni aren't steady in this crystal. As its lengths go from 85% to 102%, their change moves D3's energy by 32 meV per atom, by the program s-dftd3. In our tests of HSE06+D3, crystals in which it moved by over 8 meV per atom typically came out 2% larger in volume than in r²SCAN+rVV10, and others 3% smaller. So this cell and its energy may be false.", "Magnetism: ferrimagnetic, with a net moment of 2.00 μB per formula unit (μ₀M = 0.222 T). Spins are opposed in all of the Ni1–Ni2 pairs at 2.81 Å and in none of the Ni2–Ni3 pairs at 3.01 Å. The moments within atomic spheres, whose radii are about 0.4 of each atom's shortest bond and so grow with it, are Ni1 −1.40, Ni2 1.50, Ni3 1.46, O1 0.03, O2 0.09 μB.", "This is the lowest state found from 17 collinear starts. On the structure relaxed from parallel spins, rougher runs with fewer k-points give the states these energies in meV per Ni, by the share of pairs that are opposed: this order (all of Ni1–Ni2 at 2.83 Å, none of Ni2–Ni3 at 3.03 Å, all of Ni1–Ni2 at 3.45 Å and all of Ni1–Ni3 at 3.79 Å), −44; none of Ni1–Ni2 at 2.83 Å, none of Ni2–Ni3 at 3.03 Å, all of Ni1–Ni2 at 3.45 Å and all of Ni1–Ni3 at 3.79 Å, −41; none of Ni1–Ni2 at 2.83 Å, 1/3 of Ni2–Ni3 at 3.03 Å, 1/3 of Ni1–Ni2 at 3.45 Å and 2/3 of Ni1–Ni3 at 3.79 Å, −31; parallel, 0. With each relaxed and with the full k-points, this state lies 53 meV per Ni below parallel spins. The list leaves out further states, from −31 up.", "Band gap (revPBE+D3): 0.48 eV, from the top of the valence bands at a point near k = (0, 0, 1.06) in the minority spin to the bottom of the conduction bands at Γ in the other. The least direct gap within one spin is 0.61 eV, at a point near k = (0, 0, 0.09). Here k is in the reciprocal axes of the conventional cell."], "on_the_method": {"caveats": ["D3's coefficients for Ni aren't steady in this crystal. As its lengths go from 85% to 102%, their change moves D3's energy by 32 meV per atom, by the program s-dftd3. In our tests of HSE06+D3, crystals in which it moved by over 8 meV per atom typically came out 2% larger in volume than in r²SCAN+rVV10, and others 3% smaller. So this cell and its energy may be false.", "D3's coefficients change steeply with this crystal's size, which may have given it a false cell, energy, modulus or magnetic order."]}}, "run_times": {"this_calculation": ["revPBE+D3 single point, 14 runs: from 7 s (10 atoms, 5×5×5 k-mesh, light settings) to 31 s (10 atoms, 8×8×8 k-mesh, spin-polarised) on 4 vCPUs (Intel Xeon), summing to 3.2 min.", "revPBE+D3 single point, 8 runs (20 atoms, 64 k-points, spin-polarised, light settings): 5 to 22 s each on 16 vCPUs (AMD EPYC), summing to 85 s.", "revPBE+D3 relaxation, 3 runs (spin-polarised): from 9 s to 31 s (both of those: 10 atoms, 6×6×6 k-mesh, 6 steps) on 16 vCPUs (AMD EPYC), summing to 52 s.", "revPBE+D3 single point with band energies (10 atoms, 432 k-points, bands at 248 k-points, spin-polarised): 23 s on 16 vCPUs (AMD EPYC).", "revPBE+D3 single point with band energies, 2 runs (10 atoms, 432 k-points, spin-polarised): 26 s (bands at 7 k-points) and 27 s (bands at 10 k-points) on 4 vCPUs (Intel Xeon).", "s-dftd3, D3 dispersion energies at several volumes (10 atoms): 1 s on 4 vCPUs (AMD EPYC).", "Together these used 59 vCPU-minutes."]}}